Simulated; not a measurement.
{"formula": "Cu5Al2Si", "space_group": "I4/mmm", "property": "relaxed structure and formation energy", "method": {"name": "r²SCAN", "program": "dft", "known_error": "On alloys and other crystals with few anions or none in our tests, it missed measured formation enthalpies by 0.05 eV per atom and volumes by 1.5% on average. Its competing phases and elements may have used any of our builds. Put on one zero, their energies agreed within 0.13 meV per atom in nine of ten, but about one magnetic run in fifty ended in another state."}, "notes": ["DFT took every step of the relaxation. No distortion of lower symmetry was looked for, except any that an order of spins or orbitals brings, so the crystal may be unstable against one.", "The hull is built from a list of measured and predicted phases of these elements, in the same method. Most of those were relaxed by a learned potential and then loosely by DFT, which in a few left the potential's cell as it was.", "In our tests the cohesive energies of 22 transition metals missed by 0.4 eV per atom on average, and a compound carries its elements' errors in proportion.", "The states at the Fermi level are averaged over about 0.1 eV.", "A label such as Cu1 counts that element's sites, in the structure's order.", "The formation energy is relative to fcc Cu, fcc Al and diamond Si.", "Our list of phases has no other structure of this formula, so none was compared."], "caution": "Some of these results are doubtful; see the notes after them.", "structure": {"cell": {"a": 3.812, "c": 13.622}, "sites": [["Cu", "2a", 0, 0, 0], ["Cu", "8g", 0, 0.5, 0.1219], ["Al", "4e", 0, 0, 0.2481], ["Si", "2b", 0, 0, 0.5]], "relaxed_in": "r²SCAN", "before_relaxation": {"source": "a calculated one from the Alexandria database", "space_group": "I4/mmm", "cell": {"a": 3.783, "c": 14.311}, "sites": [["Cu", "2a", 0, 0, 0], ["Cu", "8g", 0, 0.5, 0.1233], ["Al", "4e", 0, 0, 0.2484], ["Si", "2b", 0, 0, 0.5]]}}, "values": {"formation_energy_eV_per_atom": -0.088, "energy_above_hull_meV_per_atom": 105, "cohesive_energy_eV_per_atom": 4.0, "band_gap_eV": 0.0, "states_at_fermi_level_per_eV_per_atom": 0.27, "unenhanced_sommerfeld_coefficient_mJ_per_K2_per_mol_of_atoms": 0.65, "density_g_per_cm3": 6.71, "volume_Å3_per_atom": 12.37, "magnetic_order": "none", "dimensions_of_bonding": 3, "is_polar": false, "nearest_neighbours_Å": {"Cu–Cu": 2.53, "Cu–Si": 2.53, "Cu–Al": 2.57}, "neighbours": {"Cu1": "8 Cu at 2.53 Å and 4 Si at 2.70 Å [cuboctahedron]", "Cu2": "6 Cu (2 at 2.53 and 4 at 2.70 Å), 2 Si at 2.53 Å and 4 Al (2 at 2.57 and 2 at 2.60 Å) [cuboctahedron]", "Al": "8 Cu (4 at 2.57 and 4 at 2.60 Å) and 4 Al at 2.70 Å [cuboctahedron]", "Si": "12 Cu (8 at 2.53 and 4 at 2.70 Å) [cuboctahedron]"}, "shortest_distances_of_other_pairs_Å": {"Al–Si": 3.43, "Si–Si": 3.81}, "lowest_mixture_of_other_formulas": [{"formula": "Cu9Al4", "space_group": "P-43m", "share_of_atoms": 0.812, "formation_energy_eV_per_atom": -0.23, "structure_is_from": "the Materials Project"}, {"formula": "Si", "share_of_atoms": 0.109}, {"formula": "Cu4Si", "space_group": "P2_13", "share_of_atoms": 0.078, "formation_energy_eV_per_atom": -0.081, "structure_is_from": "our own calculations"}], "energy_above_that_mixture_meV_per_atom": 105}, "notes_on_the_results": {"notes": ["Started from a learned potential's guess instead, DFT relaxes the crystal into another form, which isn't clearly lower.", "No lower state came from starting with parallel spins."]}, "run_times": {"relaxation_and_ground_state": ["The learned potential PET-MAD, first guess at the structure, which DFT may not use (8 atoms): 12 s on 4 vCPUs (AMD EPYC).", "r²SCAN single point, 10 runs (8 atoms): from 10 s (400 k-points, light settings) to 21 s (972 k-points) on 4 vCPUs (Intel Xeon), summing to 2.5 min.", "r²SCAN relaxation, 3 runs (8 atoms): from 14 s (147 k-points, 6 steps) to 23 s (400 k-points, 5 steps) on 4 vCPUs (Intel Xeon), summing to 58 s.", "r²SCAN single point with band energies (8 atoms, 400 k-points, bands at 210 k-points): 29 s on 4 vCPUs (Intel Xeon).", "Together these used 16 vCPU-minutes."]}}